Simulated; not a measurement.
{"fragment": "TaI5", "formula": "TaI5", "covered_by": "H*, 21 in the cell, or 13.8 a nm²", "face": "TaSi₂(10-12)", "about": "Part of a network of reactions for the thermal atomic layer deposition of TaSi2 on itself. The slab was cut from the crystal at rev-vdW-DF2's lattice (a = 4.800, c = 6.586 Å), and is 7.6 Å thick, with its lowest 52% of atoms held and Si outermost. In rev-vdW-DF2 it had the lowest surface energy of 24 endings of 6 low-index faces that aren't polar, each in its smallest cell, at chemical potentials midway between those of the film's equilibria with its two neighbouring solids. In rev-vdW-DF2's tests of this slab with Cl, CO and an adatom, a finer k-mesh than the energies' moved an energy of adsorption by up to 0.009 eV (0.6%), a wider cell (where the site was the same) by 0.01 eV (0.7%), and more held layers by 0.06 eV (3.8%), where the percentages are of those energies' mean size.", "method": "Plane-wave PAW DFT in our DFT code. rev-vdW-DF2 made the structures and vibrations, from starts that learned potentials proposed, and r²SCAN+rVV10, optB88-vdW and RPBE are single points on those structures. optB88-vdW is close kin to rev-vdW-DF2, so their agreement shows little. RPBE has no dispersion, so it binds large fragments too weakly, to the slab and to each other. A star marks what is adsorbed. Energies are electronic, with no zero-point energy unless they say so. PET-MAD ran with D3 dispersion. The slab is Ta27Si60, with its lowest 45 atoms held, in a cell of 1.53 nm² by 27.5 Å, with a dipole correction. Its k-mesh is 2×2 shifted for structures and 3×3 shifted for energies, which are extrapolated from a Gaussian smearing of 0.2 eV. Each energy had a search for lower electronic states. rev-vdW-DF2's also tested for a magnet, and the other methods have spin only where it found one. In a bond or a structure the slab's atoms are marked (s) and the layer's (l), and z is from the slab's highest atom under the layer alone. Atoms count as bonded within 1.22 times the sum of their covalent radii plus 0.1 Å, and hollows of different stacking aren't told apart. Wavenumbers are with the slab held still, so by the reduced mass the stretch of a bond to one of its atoms is too low, by up to about half where that atom is much the lighter. The layer is held still too, so the stretch of a heavy atom's bond to one of its light atoms can be several times too low. The layer's copies are spectators, and whatever the equation names is added to them. Every structure has that same count, which stay whole on the slab but are arranged anew, and its energy is taken against the layer alone, as its own search arranged it, which needn't be the lowest way. What is added can squeeze the spectators into the rest of a small cell, which can cost more than on a wide face at this coverage. Only a metal atom that is added, bare or in a complex, may bond to spectators, and not if one of its ligands is their like. Any other bond to one counts as another species, and so as another step. Whether such a layer would form, or last at a process's temperature, isn't tested here.", "the_layer_alone_in_rev-vdW-DF2": {"copies_by_their_bonds": {"H to 1 Si and 1 Ta": 13, "H to 1 Si": 7, "H to 2 Ta": 1}}, "known_errors": ["Against 9 binding energies of H, O and small molecules on Ru, Rh and Ir, derived from measurements, the mean absolute error was 0.33 eV (29% of the mean size) in rev-vdW-DF2, 0.49 (43%) in r²SCAN+rVV10, 0.33 (29%) in optB88-vdW and 0.29 (25%) in RPBE. In rev-vdW-DF2, all of them were too strong. RPBE's error is mostly that of NH₃ and two alkanes, which it binds too weakly or not at all. In rev-vdW-DF2, 7 differences between them of over 0.2 eV (0.61 on average) were 25% off, and 100% had the right sign. So rev-vdW-DF2 missed our pass mark (0.2 eV and 25%, with differences under 50% off and 85% right in sign). Trends between faces are barely tested. No measured case had a halogen, a precursor or a large ligand, or was on Mo or a compound.", "In all 26 whole reactions that were checked against tabulated enthalpies (of metal halides, carbonyls and RuO₄), all four methods put the way from the gaseous precursor to the film too far uphill, by a mean 1.6 to 1.9 eV a molecule (47% to 57% of the mean size). Their spread doesn't show this error, and how it's shared among the steps is unknown.", "That check is of clean faces. Among spectators only two values were checked, water's binding among O on Ru and CO's barrier to burning among O on Rh (with 0.44 of a layer, against the measured 0.5), and the mean absolute error was 0.18 eV (20% of the mean size) in rev-vdW-DF2, 0.33 (37%) in r²SCAN+rVV10, 0.18 (21%) in optB88-vdW and 0.27 (30%) in RPBE. These are too few for a pass.", "A lower arrangement may exist. A fragment that is no step's reactant has seldom had such a start.", "Of 161 random states and tops on covered faces, a search twice as long from another seed found one lower by over 0.1 eV for 29 (18%), by 1.12 eV at most, and only a higher one for 25. It found one for 1 of the 2 that had none.", "In 14 random cases with no spin in the narrower cells, VASP's r²SCAN+rVV10 gave the saddles' heights over their two ends within 0.008 eV of this program's on average (1.0% of their mean size), and 0.04 eV at worst."], "search": "The learned potential PET-MAD relaxed 112 starts, and then 96 changes to the lowest. The starts brought the free molecule down onto the layer or into a hole in it, or took its poses from the clean face, so a lower form may lie behind a barrier. One more had DFT's state on the clean face, held while the spectators settled. Some were set aside, as it broke up (4 starts); one of the slab's atoms left its site (3 starts); a spectator rose out of contact with the slab (1 start). Another learned potential relaxed the lowest again. DFT relaxed 7 of the proposed structures.", "reaction": "TaI5(g) → TaI5*", "its_energy_eV": {"covered": {"rev-vdW-DF2": -1.29, "r²SCAN+rVV10": -1.34, "optB88-vdW": -1.46, "RPBE": 0.37, "range": "1.83 eV, 164% of their mean size (0.17 eV without RPBE)", "signs": "differ, but only by RPBE's"}, "clean": {"rev-vdW-DF2": -2.84, "r²SCAN+rVV10": -2.9, "optB88-vdW": -2.61, "RPBE": -0.81}}, "rise_from_the_clean_face_eV": {"rev-vdW-DF2": 1.55, "r²SCAN+rVV10": 1.55, "optB88-vdW": 1.15, "RPBE": 1.17, "range": "0.40 eV, 30% of their mean size (0.40 eV without RPBE)", "signs": "agree"}, "entrance": "PET-MAD pressed the molecule through the layer onto the slab and lifted it off in several ways, and DFT relaxed only the highest point of the lowest one or two, with the height of its centre held and springs that keep its bonds from stretching far, which can raise it. A point whose layer then moved by over 0.8 Å is passed over, so the easiest way in may be lower. It lay 4.5 Å from the slab, and at -0.44 eV against the free molecule in rev-vdW-DF2. So no clear barrier over the gas was seen, but the potential may hide one further in. The layer moved by up to 0.4 Å in that relaxation, so a point further in may lie higher.", "in_rev-vdW-DF2": {"bonded": "no bond to the slab; Ta to a spectator's H", "bonded_on_the_clean_face": "Ta to 5 Si and 2 Ta; I to 1 Si (×2); I to 1 Ta (×2)", "bonds_to_the_slab_Å": "none, and the nearest contact is 3.61 Å", "own_bonds_Å": {"Ta1–I2": 2.64, "Ta1–I3": 2.73, "Ta1–I4": 2.71, "Ta1–I5": 2.73, "Ta1–I6": 2.73}, "bader_charge_e": -0.05, "bader_charges_e": {"Ta1": 1.76, "I2": -0.32, "I3": -0.36, "I4": -0.35, "I5": -0.38, "I6": -0.39}, "work_function_eV": {"the_layer_alone": 4.7, "with_it": 4.97}, "wavenumbers_cm-1": "13 17 23 28 36 40 44 57 63 76 79 85 91 122 156 170 176 200", "to_the_nearest_spectators_Å": ["Ta1–H(l) 2.02", "I3–H(l) 2.96", "I4–H(l) 2.98"], "structure_Å": "Ta1 0.00 0.00 3.16; I2 0.17 -0.17 5.79; I3 -0.51 -2.60 2.51; I4 2.61 -0.44 2.55; I5 0.43 2.67 2.81; I6 -2.68 0.46 2.96; H(l) -0.10 0.16 1.15; H(l) 1.77 -3.15 0.71; H(l) 4.55 0.78 0.65"}, "notes": ["TaI5* is bound differently on the clean face (Ta to 5 Si and 2 Ta; I to 1 Si (×2); I to 1 Ta (×2)), so the two faces' values are of unlike states."], "doubts": ["Some of these results are doubtful; see the notes after them."], "notes_on_the_results": {"doubts": ["In rev-vdW-DF2 1 of 5 starts of TaI5* on the clean face didn't stay as they were. The lowest of those became TaI4* + I*, 0.22 eV above the given state, which may be short-lived."]}, "run_times": ["a search for a fragment's layers with the learned potential PET-MAD (123 atoms): 3,215 s on 16 vCPUs (AMD EPYC).", "anneals by molecular dynamics, and relaxations with a learned potential, and not DFT (108 atoms): 115 s on one shared H100.", "relaxations with a learned potential, and not DFT, 2 runs (108 to 114 atoms): 1 to 2 s each on one shared H100.", "rev-vdW-DF2 relaxation of a slab in our DFT code, 11 runs (108 to 114 atoms): 78 to 1,038 s each on 16 vCPUs (AMD EPYC, Intel Xeon).", "rev-vdW-DF2 single point on a slab in our DFT code, with a search for lower electronic states, 3 runs (108 atoms): 32 to 241 s each on 16 vCPUs (AMD EPYC).", "a search for a fragment's poses with the learned potential PET-MAD (93 atoms): 1,154 s on 16 vCPUs (AMD EPYC).", "a search for a fragment's poses among spectators with the learned potential PET-MAD (114 atoms): 1,543 s on 16 vCPUs (AMD EPYC).", "a search for spectators' places around a held fragment with the learned potential PET-MAD (114 atoms): 257 s on 16 vCPUs (Intel Xeon).", "r²SCAN+rVV10 single point on a slab in our DFT code, with a search for lower electronic states, 3 runs (108 to 114 atoms): 228 to 616 s each on 16 vCPUs (AMD EPYC, Intel Xeon).", "optB88-vdW single point on a slab in our DFT code, with a search for lower electronic states, 3 runs (108 to 114 atoms): 122 to 203 s each on 16 vCPUs (Intel Xeon).", "RPBE single point on a slab in our DFT code, with a search for lower electronic states, 3 runs (108 to 114 atoms): 64 to 167 s each on 16 vCPUs (AMD EPYC, Intel Xeon).", "a run of our DFT code that needed more memory, 2 runs (114 atoms): 499 to 513 s each on 16 vCPUs (Intel Xeon).", "rev-vdW-DF2 single point on a slab in our DFT code, with a search for lower electronic states, 2 runs (114 atoms): 199 to 855 s each on 32 vCPUs (AMD EPYC, Intel Xeon).", "rev-vdW-DF2 force constants of an adsorbate by finite differences in our DFT code (114 atoms): 1,008 s on 16 vCPUs (Intel Xeon).", "rev-vdW-DF2 relaxation with a molecule's height held in our DFT code, with the learned potential PET-MAD choosing the steps, 2 runs (114 atoms): 317 to 376 s each on 16 vCPUs (Intel Xeon)."]}